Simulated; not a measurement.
{"formula": "KCoHfSe3", "space_group": "P2_1/m", "property": "electric field gradients and quadrupole couplings", "method": {"name": "r²SCAN", "program": "dft", "known_error": "In our tests on 74 crystals, none a known magnet or with a U, 83 quadrupole couplings lay typically 10% from the measured ones, but small ones can be far off, and in four salts with nearly degenerate d orbitals Fe's Mössbauer splittings were mostly 1.6 to 3 times too large."}, "notes": ["The gradients are for atoms at rest. Vzz is the tensor's principal value of largest size. A coupling is the size of eQVzz/h, for the isotope's tabulated quadrupole moment Q (Stone, IAEA, INDC(NDS)-0833, 2021). A site's number counts its element's sites in the structure's order.", "Spin–orbit coupling is left out, which can move the gradients at and beside Hf. In our tests it moved some heavy elements' by next to nothing, and Bi's in Bi₂Se₃ by over half.", "The gradients are those of the magnetic state, whose order, uneven filling of the orbitals or slight distortion can give a site a gradient or an asymmetry that the structure's symmetry forbids. Where it makes a site's atoms differ, the largest is given. An NQR line leaves out the hyperfine field of that order, which would split it.", "The remaining notes are on the crystal's structure and ground state.", "r²SCAN's large moments can open a gap in a chalcogenide or pnictide of Fe, Co or Ni that is really a metal, as FeSe is, though a real gap may also be over twice as wide.", "r²SCAN can choose the wrong magnetic order, or give one to a crystal that really has none."], "caution": "The crystal's structure or ground state is in some doubt; see the notes after the results.", "values": {"sites": {"K": {"Vzz_1e21_V_per_m2": -1.18, "asymmetry": 0.0, "isotope": "39K", "quadrupole_coupling_size_MHz": 1.72, "highest_NQR_line_MHz": 0.861}, "Co": {"Vzz_1e21_V_per_m2": 2.57, "asymmetry": 0.07, "Vzz_axis": "towards a neighbouring Se", "isotope": "59Co", "quadrupole_coupling_size_MHz": 26.1, "highest_NQR_line_MHz": 5.59}, "Hf": {"Vzz_1e21_V_per_m2": -4.76, "asymmetry": 0.49, "isotope": "177Hf", "quadrupole_coupling_size_MHz": 388, "highest_NQR_line_MHz": 81.1}, "Se1": {"Vzz_1e21_V_per_m2": 9.15, "asymmetry": 0.39}, "Se2": {"Vzz_1e21_V_per_m2": -3.25, "asymmetry": 0.19}, "Se3": {"Vzz_1e21_V_per_m2": -7.53, "asymmetry": 0.01}}}, "structure": {"cell": {"a": 8.768, "b": 3.83, "c": 9.566, "beta": 112.06}, "sites": [["K", "2e", 0.2268, 0.25, 0.251], ["Co", "2e", 0.081, 0.25, 0.602], ["Hf", "2e", 0.6912, 0.25, 0.1674], ["Se", "2e", 0.1112, 0.25, 0.8636], ["Se", "2e", 0.536, 0.25, 0.8553], ["Se", "2e", 0.7778, 0.25, 0.4605]], "relaxed_in": "r²SCAN", "starting_structure": "a calculated one from the Alexandria database"}, "ground_state": {"method": "r²SCAN", "program": "dft", "energy_above_hull_meV_per_atom": 0, "magnetic_order": "antiferromagnetic"}, "notes_on_the_results": {"notes": ["By Löwdin's projections, Co's d orbitals hold 7.75 electrons, and dxy + dx²−y² − (dxz + dyz)/2 − dz² is +0.11, with z along the axis of Vzz. These counts move charge from anions to cations, so they compare only between sites with like neighbours, and to about 0.03 electron. A positive imbalance makes Vzz more positive, but uneven p orbitals, which aren't counted, often outweigh it.", "The remaining notes are on the crystal's structure and ground state.", "Against the structure on which the magnetic orders were first compared, the lowest one's relaxation strains the crystal by up to 1.2% and shifts atoms by up to 0.14 Å."]}, "run_times": {"this_property": ["r²SCAN single point with electric field gradients (12 atoms, 144 k-points, spin-polarised): 2.0 min on 16 vCPUs (Intel Xeon).", "r²SCAN single point (12 atoms, 144 k-points, spin-polarised): 2.2 min on 16 vCPUs (Intel Xeon).", "Together these used 68 vCPU-minutes."]}}